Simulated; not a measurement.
{"formula": "Pt2GaSb", "space_group": "P-6m2", "property": "plasma frequency and Fermi velocity", "method": {"name": "r²SCAN", "program": "The DFT code and BoltzTraP2 26.3.1", "known_error": "In our tests on 28 metals, its plasma frequencies missed the measured ones by 13% in the median and were mostly too high, most of all in the magnets Fe and FeSn, at 1.7 and 2.6 times the measured."}, "notes": ["BoltzTraP2 interpolated the bands from 210 irreducible k-points. The sums over the Fermi surface are at 300 K, without spin–orbit coupling. The plasma frequency is Drude's, unscreened. All electrons are taken to have one mean free path λ, which isn't calculated. Correlations that make electrons heavier are left out."], "values": {"plasma_frequency_eV": 6.91, "rms_fermi_velocity_1e5_m_per_s": 9.88, "resistivity_times_mean_free_path_1e-16_ohm_m2": 10.4, "lowest_plasma_frequency_eV": 5.36, "highest_plasma_frequency_eV": 7.56, "resistivity_times_mean_free_path_along_best_axis_1e-16_ohm_m2": 8.7, "resistivity_times_mean_free_path_along_worst_axis_1e-16_ohm_m2": 17.2}, "structure": {"cell": {"a": 4.009, "c": 5.421}, "sites": [["Pt", "2g", 0, 0, 0.2436], ["Ga", "1c", "1/3", "2/3", 0], ["Sb", "1f", "2/3", "1/3", 0.5]], "relaxed_in": "r²SCAN", "starting_structure": "a calculated one, made by putting other elements into a structure from the Materials Project or the Crystallography Open Database and relaxing it with the learned potential PET-OMat"}, "ground_state": {"method": "r²SCAN", "program": "dft", "energy_above_hull_meV_per_atom": 42, "magnetic_order": "none"}, "notes_on_the_results": {"notes": ["The plasma frequency is 7.56 eV in the ab plane and 5.36 along c, with a root mean square of 6.91. On their own k-mesh, these sums have 0.35 states per eV and atom at the Fermi level.", "The resistivity times λ is 8.70 × 10⁻¹⁶ Ω m² in the ab plane and 17.2 along c, with a harmonic mean of 10.4."]}, "run_times": {"this_property": ["r²SCAN single point with band energies, 3 runs (4 atoms, 800 k-points): from 9 s (bands at 95 k-points) to 19 s (bands at 320 k-points) on 4 vCPUs (AMD EPYC), summing to 42 s.", "BoltzTraP2, band interpolation and Boltzmann transport, 2 runs (4 atoms, 4 bands): 9 s (95 irreducible k-points) and 9 s (210 irreducible k-points) on 4 vCPUs (Intel Xeon).", "Together these used 4.0 vCPU-minutes."]}}